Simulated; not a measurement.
{"property": "segregation of a dopant, solute or vacancy to a planar fault", "host": "Cu", "host_structure": "fcc", "fault": "intrinsic stacking fault on (1 1 1)", "guest": "Be on a site of Cu", "series": ["Guests on sites of Cu at the intrinsic stacking fault on (1 1 1) in fcc Cu"], "definition": "A segregation energy is that of the cell with the guest at a site, less that with it at the reference, 11.4 Å from the fault's middle. A negative one means that the fault binds the guest.", "method": "r²SCAN, with plane waves and PAW, in a fixed periodic cell of 132 sites, in which the faults lie 23 Å apart and the guest 8.8 Å from its images. The learned potential PET-MAD, which knows no charge, relaxed 15 starts, with the guest or its neighbours pushed off each site. r²SCAN relaxed every atom, from each ideal site, keeping each start's symmetry. The plane waves faded out smoothly about a cutoff of 450 eV, with Gaussian smearing of 0.2 eV, and energies are taken to zero width. It was relaxed on 4×4×1 k-points, and its energy is on 7×7×2. The DFT code's search for lower electronic states ran on each final structure, on the coarser mesh, and included magnetic ones. PBEsol and RPBE repeated the main sites as single points on r²SCAN's structures, at 360 and 360 eV. The structures were scaled by 0.997 for PBEsol and 1.027 for RPBE, which brings the pure host to that functional's own volume. There is no spin–orbit coupling, and no vibration or temperature. Neighbours are listed out to 3.08 Å, or to 1.22 times the nearest one's distance if that is more.", "known_errors": "No segregation energy has been checked directly. The changes that they imply in an intrinsic fault's energy missed their check against four measured alloys of Cu and Ag, with 5 to 10% of solute: all fell, as measured, but the median error was 75% (8 mJ/m²), and the three of Cu fell too far. Wider or longer cells, or denser k-meshes, moved the energies of ten substitutional solutes in nonmagnetic elemental metals by 0.005 eV (5%) on average, and at most by 0.02. Larger cells weren't tried in compounds. A search with three times the starts and no symmetry changed one of 13 cases drawn at random, none of them an interstitial, by over 0.01 eV. That was Ni in TiN, by 0.06, which can leave its site in several directions. A metal's expansion is an estimate, corrected by the finer mesh's stress and a guessed stiffness, and can differ by 0.05 Å from its relaxed structure's.", "segregation_energy_on_the_site_nearest_the_fault's_middle_eV": {"r2SCAN": -0.033, "PBEsol": -0.034, "RPBE": -0.024}, "agreement": "The methods agree on the sign. They span 0.01, or 33% of their mean size.", "sites": [{"height_ang": -1.04, "segregation_energy_eV": {"r2SCAN": -0.033, "PBEsol": -0.034, "RPBE": -0.024}, "r2SCAN": {"without_the_guest": {"stacking": "hexagonal", "neighbours_ang": "9 Cu at 2.529, 3 Cu at 2.535", "bader_charge_e": 0.0}, "neighbours_ang": "12 Cu at 2.495", "move_off_the_site_ang": 0.01, "segregation_on_the_coarser_mesh_eV": -0.031}}, {"height_ang": -3.1, "segregation_energy_eV": {"r2SCAN": -0.003, "PBEsol": -0.005, "RPBE": -0.001}, "r2SCAN": {"without_the_guest": {"stacking": "cubic", "neighbours_ang": "12 Cu at 2.528", "bader_charge_e": 0.0}, "neighbours_ang": "6 Cu at 2.493, 6 Cu at 2.497", "move_off_the_site_ang": 0.0, "bader_charge_e": 1.26, "segregation_on_the_coarser_mesh_eV": -0.007}}, {"height_ang": -5.17, "segregation_energy_eV": {"r2SCAN": 0.001}, "r2SCAN": {"without_the_guest": {"stacking": "cubic", "neighbours_ang": "12 Cu at 2.528", "bader_charge_e": 0.0}, "neighbours_ang": "6 Cu at 2.491, 6 Cu at 2.497", "move_off_the_site_ang": 0.0, "bader_charge_e": 1.26, "segregation_on_the_coarser_mesh_eV": -0.005}}, {"height_ang": -9.3, "segregation_energy_eV": {"r2SCAN": 0.001}, "r2SCAN": {"without_the_guest": {"stacking": "cubic", "neighbours_ang": "12 Cu at 2.528", "bader_charge_e": 0.0}, "neighbours_ang": "6 Cu at 2.492, 6 Cu at 2.497", "move_off_the_site_ang": 0.0, "bader_charge_e": 1.26, "segregation_on_the_coarser_mesh_eV": 0.0}}, {"height_ang": 11.36, "role": "the reference", "stands_at_eV": 0.0, "r2SCAN": {"without_the_guest": {"stacking": "cubic", "neighbours_ang": "12 Cu at 2.528", "bader_charge_e": 0.0}, "neighbours_ang": "6 Cu at 2.492, 6 Cu at 2.497", "move_off_the_site_ang": 0.0, "bader_charge_e": 1.26}}], "change_in_the_fault's_energy_for_each_percent_of_those_sites_mJ_per_m2": {"about": "It's an estimate for dilute guests spread at random, with no segregation. One part sums the energies on the 6 atomic planes of Cu nearest the fault, and is uncertain by about 0.9, from the reference alone. The other is from the fault's own stress, as each per cent changes the lattice by −0.082%, taken as alike along all axes.", "r2SCAN": -2.3, "its_parts": {"from_the_sites": -2.0, "from_the_lattice": -0.3}}, "relaxation_volume_at_the_reference_from_the_cell's_pressure_r2SCAN_ang3": -2.8, "clean_fault_r2SCAN": {"energy_mJ_per_m2": 50.4, "expansion_along_the_normal_ang": 0.01, "volume_for_each_site_ang3": 11.43}, "perfect_crystal_r2SCAN": {"space_group": "Fm-3m (225)", "unstrained_cell_to_which_the_indices_refer": {"a_ang": 3.576, "b_ang": 3.576, "c_ang": 3.576, "alpha": 90.0, "beta": 90.0, "gamma": 90.0}, "bulk_modulus_at_fixed_shape_and_sites_GPa": 162}, "structures_r2SCAN": {"about": "The atoms are those nearest the guest, in Å from it, with z along the fault's normal.", "cell_ang": [[7.585, -4.379, 0.0], [0.0, 8.759, 0.0], [0.0, 0.0, 22.719]], "at_a_height_of_-1.04_ang": ["Be 0.000 0.000 0.000", "Cu 1.247 0.720 -2.036", "Cu 1.249 0.721 2.034", "Cu 0.000 -1.440 -2.036", "Cu 0.000 -1.442 2.034", "Cu -1.247 0.720 -2.036", "Cu -1.249 0.721 2.034", "Cu 1.243 2.166 -0.005", "Cu 2.497 -0.007 -0.005", "Cu -1.254 -2.159 -0.005", "Cu 1.254 -2.159 -0.005", "Cu -2.497 -0.007 -0.005", "Cu -1.243 2.166 -0.005", "Cu -2.533 -1.463 2.068", "Cu 2.533 -1.463 2.068", "Cu 0.000 2.925 2.068", "Cu -2.535 -1.464 -2.072", "Cu 2.535 -1.464 -2.072", "Cu 0.000 2.927 -2.072", "Cu 0.000 0.000 4.125", "Cu 3.786 2.186 -0.006", "Cu 0.000 -4.371 -0.006", "Cu -3.786 2.186 -0.006", "Cu -1.263 -0.729 -4.122", "Cu 0.000 1.458 -4.122", "Cu 1.263 -0.729 -4.122", "Cu 2.524 2.917 2.063", "Cu 3.789 0.728 2.063", "Cu -1.264 -3.645 2.063", "Cu 1.264 -3.645 2.063"], "at_the_reference": ["Be 0.000 0.000 0.000", "Cu 1.247 0.720 -2.033", "Cu -1.247 -0.720 2.033", "Cu 1.247 -0.720 2.033", "Cu 0.000 -1.440 -2.033", "Cu 0.000 1.440 2.033", "Cu -1.247 0.720 -2.033", "Cu 1.248 2.162 0.000", "Cu 2.497 0.000 0.000", "Cu -1.248 -2.162 0.000", "Cu 1.248 -2.162 0.000", "Cu -2.497 0.000 0.000", "Cu -1.248 2.162 0.000", "Cu 2.532 1.462 2.064", "Cu -2.532 -1.462 -2.064", "Cu 0.000 -2.924 2.064", "Cu 2.532 -1.462 -2.064", "Cu -2.532 1.462 2.064", "Cu 0.000 2.924 -2.064", "Cu 1.263 0.729 4.118", "Cu -1.263 -0.729 -4.118", "Cu 0.000 -1.458 4.118", "Cu 1.263 -0.729 -4.118", "Cu -1.263 0.729 4.118", "Cu 0.000 1.458 -4.118", "Cu -3.788 -0.727 2.058", "Cu 2.524 2.917 -2.058", "Cu -2.524 -2.917 2.058", "Cu 3.788 0.727 -2.058", "Cu -1.264 -3.644 -2.058"]}, "run_times": ["r²SCAN relaxation of the perfect crystal, in the DFT code (1 atoms): 12 s on 8 vCPUs (AMD EPYC).", "r²SCAN relaxation of a fault, with single points of it and of the perfect crystal, in the DFT code (11 atoms): 221 s on 16 vCPUs (AMD EPYC).", "a search of a guest's sites and forms on the learned potential PET-MAD (132 atoms): 69 s on 16 vCPUs (AMD EPYC).", "r²SCAN runs of the wide cell without a guest, in the DFT code, 2 runs (132 atoms): 41 to 160 s each on 16 vCPUs (AMD EPYC).", "r²SCAN relaxation and single point of a guest at one site, in the DFT code, 5 runs (132 atoms): 895 to 1,525 s each on 16 vCPUs (AMD EPYC).", "PBEsol search for the perfect crystal's volume, in the DFT code (1 atoms): 4 s on 8 vCPUs (AMD EPYC).", "PBEsol single points on r²SCAN's structures, in the DFT code, 3 runs (132 atoms): 235 to 464 s each on 16 vCPUs (AMD EPYC).", "RPBE search for the perfect crystal's volume, in the DFT code (1 atoms): 6 s on 8 vCPUs (AMD EPYC).", "RPBE single points on r²SCAN's structures, in the DFT code, 3 runs (132 atoms): 248 to 463 s each on 16 vCPUs (AMD EPYC)."]}